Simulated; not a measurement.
{"formula": "Co3O2F4", "space_group": "C2/m", "property": "electric field gradients and quadrupole couplings", "method": {"name": "r²SCAN+U (U = 2.3 eV on Co)", "program": "dft", "known_error": "In our tests on 74 crystals, none a known magnet or with a U, 83 quadrupole couplings lay typically 10% from the measured ones, but small ones can be far off, and in four salts with nearly degenerate d orbitals Fe's Mössbauer splittings were mostly 1.6 to 3 times too large."}, "notes": ["The gradients are for atoms at rest. Vzz is the tensor's principal value of largest size. A coupling is the size of eQVzz/h, for the isotope's tabulated quadrupole moment Q (Stone, IAEA, INDC(NDS)-0833, 2021). A site's number counts its element's sites in the structure's order.", "The gradients are those of the magnetic state, whose order, uneven filling of the orbitals or slight distortion can give a site a gradient or an asymmetry that the structure's symmetry forbids. Where it makes a site's atoms differ, the largest is given. An NQR line leaves out the hyperfine field of that order, which would split it.", "The remaining notes are on the crystal's structure and ground state.", "In our tests on five chlorides and bromides, the gap in r²SCAN with a U was up to 1.5 eV too narrow. We have tested no fluoride, whose gap may be several eV too narrow.", "r²SCAN+U can choose the wrong magnetic order, or give one to a crystal that really has none."], "caution": "Some of these results are doubtful; see the notes after them.", "values": {"sites": {"Co1": {"Vzz_1e21_V_per_m2": -10.4, "asymmetry": 0.69, "Vzz_axis": "at 45° to its shortest bond (to O)", "isotope": "59Co", "quadrupole_coupling_size_MHz": 106, "highest_NQR_line_MHz": 21.6}, "Co2": {"Vzz_1e21_V_per_m2": -0.63, "asymmetry": 0.3, "Vzz_axis": "at 34° to its shortest bond (to O)", "isotope": "59Co", "quadrupole_coupling_size_MHz": 6.39, "highest_NQR_line_MHz": 1.36}, "Co3": {"Vzz_1e21_V_per_m2": 16.7, "asymmetry": 0.33, "Vzz_axis": "along b (towards a neighbouring F)", "isotope": "59Co", "quadrupole_coupling_size_MHz": 169, "highest_NQR_line_MHz": 35.9}, "Co4": {"Vzz_1e21_V_per_m2": 5.04, "asymmetry": 0.09, "Vzz_axis": "along a (towards a neighbouring O)", "isotope": "59Co", "quadrupole_coupling_size_MHz": 51.2, "highest_NQR_line_MHz": 11.0}, "O1": {"Vzz_1e21_V_per_m2": -3.45, "asymmetry": 0.99, "isotope": "17O", "quadrupole_coupling_size_MHz": 2.14, "highest_NQR_line_MHz": 0.567}, "O2": {"Vzz_1e21_V_per_m2": 0.6, "asymmetry": 0.35, "isotope": "17O", "quadrupole_coupling_size_MHz": 0.374, "highest_NQR_line_MHz": 0.11}, "F1": {"Vzz_1e21_V_per_m2": -8.15, "asymmetry": 0.38}, "F2": {"Vzz_1e21_V_per_m2": -7.48, "asymmetry": 0.55}, "F3": {"Vzz_1e21_V_per_m2": -8.9, "asymmetry": 0.53}}}, "structure": {"cell": {"a": 6.212, "b": 6.748, "c": 9.321, "beta": 89.95}, "sites": [["Co", "2a", 0, 0, 0], ["Co", "2d", 0, 0.5, 0.5], ["Co", "4i", -0.002, 0, 0.3418], ["Co", "4i", 0.4655, 0, 0.8333], ["O", "4i", 0.1867, 0, 0.8305], ["O", "4i", 0.2058, 0, 0.4994], ["F", "4g", 0, 0.3061, 0], ["F", "4i", 0.2193, 0, 0.1696], ["F", "8j", 0.0041, 0.3026, 0.3295]], "relaxed_in": "r²SCAN+U (U = 2.3 eV on Co)", "starting_structure": "a calculated one from the Materials Project"}, "ground_state": {"method": "r²SCAN+U", "program": "dft", "energy_above_hull_meV_per_atom": 97, "magnetic_order": "ferrimagnetic", "kind_of_order_is_decided_in_this_method": false}, "notes_on_the_results": {"notes": ["By Löwdin's projections, Co1's d orbitals hold 7.17 electrons, and dxy + dx²−y² − (dxz + dyz)/2 − dz² is −0.29, with z along the axis of Vzz; Co3's d orbitals hold 7.03 electrons, and dxy + dx²−y² − (dxz + dyz)/2 − dz² is +0.42, with z along the axis of Vzz; Co4's d orbitals hold 6.92 electrons, and dxy + dx²−y² − (dxz + dyz)/2 − dz² is +0.55, with z along the axis of Vzz. These counts move charge from anions to cations, so they compare only between sites with like neighbours, and to about 0.03 electron. A positive imbalance makes Vzz more positive, but uneven p orbitals, which aren't counted, often outweigh it.", "Where the asymmetry is near 1, Vzz's sign and axis say little.", "The remaining notes are on the crystal's structure and ground state.", "Another structure of this formula, one from the Materials Project in space group Pmn2_1, lies 18 meV per atom below the crystal.", "The electrons with a U may settle in several states, and this is the lowest that a search found in this cell."]}, "run_times": {"this_property": ["r²SCAN+U single point with electric field gradients (18 atoms, 192 k-points, spin-polarised): 70 s on 16 vCPUs (Intel Xeon).", "r²SCAN+U single point (18 atoms, 192 k-points, spin-polarised): 29 s on 16 vCPUs (AMD EPYC).", "Together these used 26 vCPU-minutes."]}}